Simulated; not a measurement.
{"formula": "Ga27As26N", "space_group": "P1", "property": "doping limits", "method": {"name": "r²SCAN supercells of the charged native defects, at one k-point, corrected for their size, and set against HSE06's band edges", "program": "VASP 6.6.1, with our DFT code for the band edges and the permittivity, and pydefect 0.10.1 for the correction", "known_error": "Where two crystals' limits differed by 0.75 eV or more, the one with the lower value had reached the higher measured carrier density in 26 of 26 p-type pairs, mostly against three oxides, and 36 of 47 n-type ones, and in wide gaps the limits can be too hopeful by 0.7 eV or more."}, "notes": ["A limit is the Fermi level at which the first of these native defects costs nothing, and says nothing of whether a dopant dissolves or is shallow.", "But for a few atoms, the crystal's cell is nearly 27 copies of a smaller one. The smaller cell's bands and phonon branches are folded into this one's zone, so a gap may be direct, or a state or mode lie at Γ, only by that folding."], "caution": "Some of these results are doubtful; see the notes after them.", "structure": {"cell": {"a": 6.882, "b": 13.181, "c": 14.335, "alpha": 67.9, "beta": 85.42, "gamma": 85.01}, "sites": [["Ga", "1a", 0, 0, 0], ["Ga", "1a", 0.0177, 0.1609, 0.4059], ["Ga", "1a", 0.0405, 0.0774, 0.6989], ["Ga", "1a", 0.1148, 0.2237, 0.1156], ["Ga", "1a", 0.1475, 0.2975, 0.8168], ["Ga", "1a", 0.1812, 0.3713, 0.5194], ["Ga", "1a", 0.2198, 0.4449, 0.2231], ["Ga", "1a", 0.2599, 0.5225, 0.9256], ["Ga", "1a", 0.2938, 0.5942, 0.6295], ["Ga", "1a", 0.3386, 0.6636, 0.334], ["Ga", "1a", 0.3704, 0.7435, 0.0373], ["Ga", "1a", 0.4067, 0.8224, 0.7366], ["Ga", "1a", 0.4372, 0.8952, 0.4421], ["Ga", "1a", 0.482, 0.9686, 0.1477], ["Ga", "1a", 0.5194, 0.041, 0.8449], ["Ga", "1a", 0.573, 0.1292, 0.5289], ["Ga", "1a", 0.605, 0.1901, 0.2831], ["Ga", "1a", 0.6293, 0.2587, 0.9705], ["Ga", "1a", 0.6667, 0.3339, 0.6692], ["Ga", "1a", 0.7044, 0.3786, 0.3759], ["Ga", "1a", 0.7416, 0.4822, 0.0754], ["Ga", "1a", 0.7755, 0.5571, 0.7779], ["Ga", "1a", 0.8087, 0.6281, 0.4793], ["Ga", "1a", 0.8485, 0.6998, 0.1887], ["Ga", "1a", 0.8888, 0.7797, 0.8882], ["Ga", "1a", 0.9213, 0.8525, 0.5898], ["Ga", "1a", 0.9612, 0.9253, 0.2972], ["As", "1a", 0.0252, 0.804, 0.0298], ["As", "1a", 0.0615, 0.8817, 0.7291], ["As", "1a", 0.0897, 0.9627, 0.4333], ["As", "1a", 0.1371, 0.0294, 0.1391], ["As", "1a", 0.1745, 0.1032, 0.8408], ["As", "1a", 0.2103, 0.1797, 0.5378], ["As", "1a", 0.2466, 0.2488, 0.259], ["As", "1a", 0.2868, 0.3262, 0.9562], ["As", "1a", 0.3226, 0.3991, 0.6586], ["As", "1a", 0.368, 0.4664, 0.363], ["As", "1a", 0.3983, 0.5482, 0.066], ["As", "1a", 0.4342, 0.6257, 0.7666], ["As", "1a", 0.4671, 0.6983, 0.4716], ["As", "1a", 0.5096, 0.7718, 0.1768], ["As", "1a", 0.5456, 0.8452, 0.8783], ["As", "1a", 0.5833, 0.927, 0.577], ["As", "1a", 0.6216, 0.9983, 0.2883], ["As", "1a", 0.6572, 0.0671, 0.9875], ["As", "1a", 0.6947, 0.1435, 0.6832], ["As", "1a", 0.7669, 0.2855, 0.1136], ["As", "1a", 0.8032, 0.3612, 0.8104], ["As", "1a", 0.836, 0.4308, 0.5079], ["As", "1a", 0.8742, 0.5021, 0.2193], ["As", "1a", 0.9155, 0.5848, 0.917], ["As", "1a", 0.9494, 0.6567, 0.6188], ["As", "1a", 0.9932, 0.7295, 0.3248], ["N", "1a", 0.7264, 0.2146, 0.3984]], "relaxed_in": "r²SCAN", "starting_structure": "a calculated one from the Open Quantum Materials Database"}, "values": {"host_band_gap_eV": 1.07, "p_type_limit_above_valence_band_eV": -0.75, "n_type_limit_below_conduction_band_eV": 0.0, "growth_for_these_limits": "the best for each doping"}, "ground_state": {"method": "r²SCAN", "program": "our DFT code", "energy_above_hull_meV_per_atom": 28, "magnetic_order": "none"}, "notes_on_the_results": {"notes": ["The limits are from vacancies of Ga, As and N; interstitial Ga, As and N; the antisites N on Ga, As on Ga, Ga on N and Ga on As. Of the sites of Ga and As, only three each were calculated. Net charges are in brackets, with any spin. With its electrons paired, each is taken at its usual charges, or, if it has none, at growing charges of both signs, up to one that is too great for it, and beyond 4 only as far as its ions' full charges lead. Unpaired electrons are tried where one of those states has a level for them. A listed state needn't be the defect's stable one anywhere in the gap, and at a high charge may include carriers that the host traps beside it. The supercell has 108 atoms, and its images lie 13.8 Å apart. There, at one mean-value k-point, away from Γ, VASP relaxed 145 defect structures with PBEsol, and then, with r²SCAN, each defect's best at each charge that it held. A relaxation stops, often at its first step in the second functional, once it is predicted to gain under 4 meV more in the first or 8 meV in the second, and that gain is counted. One that runs out of steps may have up to 50 meV left. The size correction (after Kumagai and Oba) uses a static permittivity of 14.1.", "Aligned by the mean electrostatic potential, HSE06's valence-band top lies 0.16 eV below r²SCAN's, and its conduction-band bottom 0.25 eV above r²SCAN's, whose gap is 0.65 eV with the supercell's settings. The chemical potentials are bounded by the crystal's competing phases, calculated in our DFT code with r²SCAN at 0 K, and by N₂ at 1000 K and 1 bar, with free energies from CODATA and the NIST-JANAF tables. Any lower form of its own formula is ignored. These energies put the crystal 28 meV per atom above its competing phases of other formulas, which is within the functional's error, so it is taken as level with them, which narrows the chemical potentials' range or fixes them.", "p-type limit: −0.75 eV, counted from the valence-band top into the gap, and so inside the band. Only with the Fermi level there would Ga on N (2+, spin 1) cost nothing. This is with chemical potentials, counted from the elements at 0 K, of −0.28 eV for Ga, −0.63 eV for As and −1.03 eV for N, in equilibrium with N₂ gas at 1000 K and 1 bar, solid GaAs from the Materials Project and solid GaN from the Materials Project.", "In that growth, with the Fermi level at the valence-band top, the formation energies, in the order in which the donors would pin it, are 1.51 eV for Ga on N (2+, spin 1), 2.31 eV for interstitial Ga (3+), 2.39 eV for the As vacancy (3+), 2.45 eV for Ga on N (3+, spin 1/2), 3.31 eV for Ga on N (4+), 1.66 eV for As on Ga (2+), 0.94 eV for Ga on N (+, spin 3/2), 1.00 eV for the N vacancy (+), 2.27 eV for interstitial Ga (2+, spin 1/2), 2.48 eV for the As vacancy (2+, spin 1/2), 3.86 eV for interstitial As (3+), 2.92 eV for interstitial As (2+, spin 1/2), 4.71 eV for interstitial N (3+), 2.10 eV for interstitial Ga (+), 2.10 eV for As on Ga (+, spin 1/2), 2.25 eV for the As vacancy (+), 2.57 eV for interstitial As (+), 5.71 eV for N on Ga (2+), 3.04 eV for interstitial N (+) and 5.22 eV for N on Ga (+, spin 1/2). Where a defect costs more at a greater charge, by these energies it never takes that charge with the Fermi level in the gap. Ga on N (2+, spin 1) has 4 Ga at 2.50 to 2.62 Å, where N had 4 Ga at 2.05 Å.", "n-type limit: 0.00 eV, counted from the conduction-band bottom into the gap. With the Fermi level there, Ga on N (2−) costs nothing. By HSE06's edges that is too near the edge to tell whether n-type doping is hindered. This is in the same growth.", "In that growth, with the Fermi level at the conduction-band bottom, the formation energies, in the order in which the acceptors would pin it, are 0.00 eV for Ga on N (2−), 0.33 eV for Ga on N (−, spin 1/2), 1.70 eV for the Ga vacancy (3−), 1.15 eV for Ga on As (2−), 1.84 eV for the N vacancy (3−), 2.94 eV for the N vacancy (4−, spin 1/2), 1.56 eV for the N vacancy (2−, spin 1/2), 2.39 eV for the As vacancy (3−), 3.75 eV for the As vacancy (4−, spin 1/2), 2.27 eV for the Ga vacancy (2−, spin 1/2), 2.52 eV for the As vacancy (2−, spin 1/2), 1.38 eV for the N vacancy (−), 1.50 eV for Ga on As (−, spin 1/2), 4.81 eV for interstitial N (3−), 6.59 eV for N on Ga (4−), 5.39 eV for N on Ga (3−, spin 1/2), 4.37 eV for N on Ga (2−), 2.39 eV for the As vacancy (−), 4.92 eV for interstitial N (2−, spin 1/2), 2.46 eV for interstitial As (−), 7.42 eV for interstitial As (3−), 2.50 eV for interstitial N (−) and 5.24 eV for N on Ga (−, spin 1/2). Where a defect costs more at a greater charge, by these energies it never takes that charge with the Fermi level in the gap. Ga on N (2−) has 4 Ga at 2.35 Å, where N had 4 Ga at 2.05 Å.", "The N vacancy (3+), the N vacancy (2+), interstitial N (2+), N on Ga (4+), N on Ga (3+), Ga on N (6+) and Ga on N (5+) are left out, since each doesn't hold that charge here, and takes electrons from the valence band or from distant atoms. Interstitial As (2−), N on Ga (6−), N on Ga (5−), Ga on N (4−) and Ga on N (3−) are left out, since each doesn't hold that charge here, and gives electrons to the conduction band or to distant atoms. Whether a defect holds a charge was tested only in PBEsol or r²SCAN, so a state that is left out might be held with the Fermi level between r²SCAN's band edge and HSE06's. Both limits lie beyond r²SCAN's own band edges, so such a state could pin the Fermi level sooner. A hole or an electron in a wide orbital that is made of a band's own states is taken to move with that band's edge from r²SCAN to HSE06. The formation energies above include that change, which is 0.66 eV for interstitial N (3+), 0.33 eV for N on Ga (2+), 0.33 eV for Ga on N (2+, spin 1), 0.99 eV for Ga on N (4+), 0.82 eV for Ga on N (3+, spin 1/2), 0.25 eV for the N vacancy (4−, spin 1/2), 0.25 eV for the As vacancy (4−, spin 1/2), 0.16 eV for the Ga vacancy (2−, spin 1/2), 0.50 eV for N on Ga (4−), 0.16 eV for N on Ga (−, spin 1/2) and 0.25 eV for N on Ga (3−, spin 1/2). Far inside a band, a charge state that wasn't calculated can form first. So may one that the defect doesn't hold at the band's edge. Such a limit can therefore be too hopeful, by up to about 1 eV.", "The remaining notes are on the crystal's structure and ground state.", "At its size, the gap in r²SCAN is typically 20 to 40% too narrow, by our tests, and can be under half the real one."]}, "run_times": {"this_property": ["Our DFT code, r²SCAN single point (54 atoms, 12 k-points): 3.2 min on 4 vCPUs (Intel Xeon Platinum 8375C).", "Our DFT code, HSE06 single point (54 atoms, 4 k-points): 11 min on 32 vCPUs (AMD EPYC).", "Our DFT code, r²SCAN single point with band energies (54 atoms, 20 k-points, bands at 4 k-points): 61 s on 16 vCPUs (AMD EPYC).", "Our DFT code, r²SCAN DFPT Γ-point phonons, permittivity and Born charges with their ground state (54 atoms, 36 k-points, further k-points of its own for the field's response): 2.4 h on 16 vCPUs (AMD EPYC).", "pydefect, finite-size charge corrections, 191 runs: 1 to 3 s each on 4 vCPUs, summing to 6.4 min.", "Its runs, timed or not, include those on the perfect crystal, and any on an element, but not those behind its hull of competing phases."]}}